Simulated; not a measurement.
{"formula": "FrYS2", "space_group": "R-3m", "property": "electric field gradients and quadrupole couplings", "method": {"name": "r²SCAN+rVV10", "program": "dft", "known_error": "In our tests on 74 crystals, 83 quadrupole couplings of various elements lay typically 10% from the measured ones, and within 25% four times in five, though small ones can be far off."}, "notes": ["The gradients are for atoms at rest. Vzz is the tensor's principal value of largest size. A coupling is the size of eQVzz/h, for the isotope's tabulated quadrupole moment Q (Stone, IAEA, INDC(NDS)-0833, 2021).", "We haven't compared a gradient at Fr with measurement, so the known error doesn't cover it.", "The values leave out spin–orbit coupling.", "The remaining notes are on the crystal's structure and ground state.", "Nearly all the compounds of Fr from which the hull is built are copies of like elements' compounds, so a missing competing phase is likelier than usual.", "The gap in r²SCAN+rVV10 is typically 20 to 30% too narrow, by our tests."], "values": {"sites": {"Fr": {"Vzz_1e21_V_per_m2": -44.9, "asymmetry": 0.0}, "Y": {"Vzz_1e21_V_per_m2": 2.59, "asymmetry": 0.0}, "S": {"Vzz_1e21_V_per_m2": -0.24, "asymmetry": 0.0, "Vzz_axis": "along c", "isotope": "33S", "quadrupole_coupling_size_MHz": 0.404, "highest_NQR_line_MHz": 0.202}}}, "structure": {"cell": {"a": 4.078, "c": 24.515}, "sites": [["Fr", "3a", 0, 0, 0], ["Y", "3b", 0, 0, 0.5], ["S", "6c", 0, 0, 0.2263]], "relaxed_in": "r²SCAN+rVV10", "starting_structure": "a guess, made by putting other elements into another crystal's structure, with its cell estimated from like compounds, by learned potentials and a fit to DFT's volumes"}, "ground_state": {"method": "r²SCAN+rVV10", "program": "dft", "energy_above_hull_meV_per_atom": 0, "magnetic_order": "none"}, "notes_on_the_results": {"notes": ["By Löwdin's projections, S's p orbital along the axis of Vzz holds 1.69 electrons, and the two across it 1.66 each on average. These counts move charge from anions to cations, so they compare only between sites with like neighbours, and to about 0.03 electron. In our tests an imbalance of under 0.2 electron followed the gradient poorly."]}, "run_times": {"this_property": ["r²SCAN+rVV10 single point with electric field gradients (4 atoms, 392 k-points): 5 s on 4 vCPUs (AMD EPYC).", "r²SCAN+rVV10 single point (4 atoms, 392 k-points): 6 s on 4 vCPUs (AMD EPYC).", "Together these used 44 vCPU-seconds."]}}